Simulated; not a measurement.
{"formula": "CuSbS2", "space_group": "Pnma", "property": "the optical frequencies, with the atoms that move in each", "method": {"name": "lattice dynamics at Γ, starting from the crystal as relaxed in r²SCAN-L", "program": "VASP 6.6.1", "run_in": "r²SCAN-L", "as_run": ["VASP calculated the vibrations at Γ from displacements in r²SCAN-L, for the relaxed crystal."], "in_general": "The harmonic frequencies at the zone centre of the primitive cell are calculated in the ground state's own method and magnetic order, for a metal or an insulator. They leave out the longitudinal shift, anharmonicity and the rest of the zone, so they can't show that a crystal is stable. Against 15 or more crystals' measurements, r²SCAN's and HSE06's highest frequency was typically 2 or 3% off, more if soft. Our DFT code gives the force constants, or VASP the forces on displaced atoms, from which our own scripts take them. The scripts impose the crystal's symmetry and the acoustic sum rule, and find the modes."}, "notes": ["VASP calculated the vibrations at Γ from displacements in r²SCAN-L, for the relaxed crystal."], "values": {"lowest_optical_vibration_at_Γ_in_cm⁻¹": 34, "highest_vibration_at_Γ_without_the_longitudinal_shift_in_cm⁻¹": 332}, "structure": {"cell": {"a": 6.098, "b": 3.8, "c": 14.66}, "sites": [["Cu", "4c", 0.2483, 0.25, 0.1731], ["Sb", "4c", 0.2686, 0.25, 0.9326], ["S", "4c", 0.1238, 0.25, 0.3213], ["S", "4c", 0.3763, 0.25, 0.5999]], "relaxed_in": "r²SCAN-L", "starting_structure": "a measured one from the Crystallography Open Database"}, "notes_on_the_results": {"notes": ["Optical vibrations at Γ in cm⁻¹, each with the element that has the largest share of its kinetic energy: 34 (76% Sb), 36 (74% Sb), 43 (62% Sb), 44 (82% Sb), 44 (47% Cu), 52 (64% Sb), 62 (75% Cu), 62 (48% Cu), 63 (70% Cu), 67 (70% Cu), 69 (53% Sb), 71 (44% Sb), 84 (59% Cu), 98 (61% Sb), 104 (69% Sb), 123 (65% Cu), 128 (66% Cu), 129 (68% Cu), 135 (77% Cu), 136 (39% S), 141 (64% Cu), 164 (78% S), 164 (49% S), 166 (87% S), 175 (77% S), 199 (77% S), 200 (88% S), 200 (87% S), 220 (89% S), 237 (79% S), 242 (78% S), 244 (86% S), 246 (80% S), 251 (81% S), 252 (81% S), 272 (87% S), 275 (86% S), 296 (87% S), 299 (88% S), 311 (87% S), 314 (89% S), 323 (86% S), 324 (91% S), 327 (91% S), 332 (87% S). In a polar crystal these are the transverse frequencies.", "Each element's frequency in cm⁻¹, if one of its atoms moved in every primitive cell, all in step, with the other atoms held, as a root mean square over sites and directions: Cu 128, Sb 125 and S 239. That leaves out the forces between an atom and its own copies, the nearest 3.8 Å away, so an atom that moved alone could be far faster. The root mean square of all the frequencies at Γ, with the three acoustic ones as zero, is 191 cm⁻¹."]}, "run_times": {"this_calculation": ["VASP, r²SCAN-L forces in one displaced cell for Γ phonons, 32 runs (16 atoms): from 5.3 min (80 k-points) to 40 min (264 k-points) on 16 vCPUs, summing to 8.6 h."]}}